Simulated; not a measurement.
{"step": "Al(CH3)2(Cp)* → Al(CH3)(Cp)* + CH3*", "abbreviations": {"Cp": "cyclopentadienyl, C5H5"}, "face": "RuAl(100)", "about": "Part of a network of reactions for the thermal atomic layer deposition of RuAl on itself. The slab was cut from the crystal at rev-vdW-DF2's lattice (a = 2.993 Å), and is 8.8 Å thick, with its lowest 57% of atoms held and Al outermost. In rev-vdW-DF2 it had the lowest surface energy of 8 endings of 5 low-index faces that aren't polar, each in its smallest cell, at chemical potentials midway between those of the film's equilibria with its two neighbouring solids. In rev-vdW-DF2's tests of this slab with Cl, CO and an adatom, a finer k-mesh than the energies' moved an energy of adsorption by up to 0.02 eV (0.9%), a wider cell (where the site was the same) by 0.02 eV (0.9%), and more held layers by 0.02 eV (1.2%), where the percentages are of those energies' mean size.", "method": "Plane-wave PAW DFT in our DFT code. rev-vdW-DF2 made the structures and vibrations, from starts that learned potentials proposed, and r²SCAN+rVV10, optB88-vdW and RPBE are single points on those structures. optB88-vdW is close kin to rev-vdW-DF2, so their agreement shows little, and RPBE has no dispersion, so it binds large fragments too weakly. A star marks what is adsorbed. Each fragment is alone in its cell on a clean face, where a film that grows is crowded and rough. Energies are electronic, with no zero-point energy unless they say so. The slab is Al48Ru36, with its lowest 48 atoms held, in a cell of 1.07 nm² by 25 Å, with a dipole correction. Its k-mesh is 2×2 shifted for structures and 3×3 for energies, which are extrapolated from a Gaussian smearing of 0.2 eV. Each energy had a search for lower electronic states. rev-vdW-DF2's also tested for a magnet, and the other methods have spin only where it found one. Wavenumbers are with the slab held still, so by the reduced mass the stretch of a bond to one of its atoms is too low, by up to about half where that atom is much the lighter. Reactants and products are each at their lowest found, and apart, from runs that aren't among those timed here. Free molecules and solids were relaxed in rev-vdW-DF2 too, in cells and meshes of their own, and each method has one cutoff for them and the slab. Atoms count as bonded within 1.22 times the sum of their covalent radii plus 0.1 Å, and hollows of different stacking aren't told apart.", "search": "The learned potential PET-MAD began 18 scans and 40 guesses with the bonds half made, and refined the lowest, which it also tried at 24 other places. Another learned potential climbed from 32 copies of the lowest tops. DFT tried 2 of the lowest paths, and a lower one may exist. Moves between sites and conformers are taken to be faster than the step. One calculator jumped between all these structures, which is the likely cause of any warning on its trajectory's energy.", "known_errors": ["Against 15 barriers of small molecules on Ru, Rh, Ir and NiAl, derived from measurements (three are those of functionals that match molecular beams, one of them RPBE), the mean absolute error was 0.41 eV (46% of the mean size) in rev-vdW-DF2, 0.50 (55%) in r²SCAN+rVV10, 0.35 (39%) in optB88-vdW and 0.16 (18%) in RPBE. On average rev-vdW-DF2 put the 7 from the gas 0.56 eV (77%) too low, the 5 splittings on the surface 0.29 eV (31%) too low and the 3 recombinations 0.28 eV (22%) too high. In rev-vdW-DF2, 29 differences between them of over 0.2 eV (0.87 on average) were 58% off, and 86% had the right sign. So rev-vdW-DF2 missed our pass mark (0.2 eV and 25%, with differences under 50% off and 85% right in sign). RPBE met it. Trends between faces are barely tested. No measured case had a halogen, a precursor or a large ligand, or was on Mo or a silicide.", "In all 26 whole reactions that were checked against tabulated enthalpies (of metal halides, carbonyls and RuO₄), all four methods put the way from the gaseous precursor to the film too far uphill, by a mean 1.6 to 1.9 eV a molecule (47% to 57% of the mean size). Their spread doesn't show this error, and how it's shared among the steps is unknown.", "A random 162 steps were searched again on PET-MAD alone, about three times as hard and from another seed. In rev-vdW-DF2 its top was over 0.1 eV lower (about 14% of a typical barrier) in 24, and that much higher in 11. Only 10 of the lower ones were converged saddles that lead to the products, and those were at most 0.5 eV lower.", "As a test of the program alone, VASP made r²SCAN+rVV10 single points on the same structures for 1099 steps of smaller fragments without spin. Its barriers differed from our DFT code's by a mean 0.004 eV (0.6% of their mean size), and by at most 0.03."], "outcome": "The top is a saddle that was converged on DFT's forces, with a negative curvature along its mode. DFT relaxations from its two sides gave the structures before and after it. Those could stop at 0.05 eV/Å, so either may be a shelf and no true minimum.", "top_above_the_reactants_eV": {"rev-vdW-DF2": 0.76, "r²SCAN+rVV10": 0.79, "optB88-vdW": 0.78, "RPBE": 0.77, "range": "0.03 eV, 4% of their mean size (0.03 eV without RPBE)"}, "top_above_the_free_molecule_eV": {"rev-vdW-DF2": -0.86, "r²SCAN+rVV10": -0.8, "optB88-vdW": -0.88, "RPBE": 0.56, "range": "1.44 eV, 186% of their mean size (0.08 eV without RPBE)", "signs": "differ, but only by RPBE's"}, "reaction_energy_eV": {"rev-vdW-DF2": 0.14, "r²SCAN+rVV10": 0.2, "optB88-vdW": 0.14, "RPBE": 0.0, "range": "0.20 eV, 167% of their mean size (0.06 eV without RPBE)", "signs": "too near zero to tell"}, "rates": {"about": "By transition-state theory, at kT/h over the highest in free energy of the top and the two sides, with no tunnelling, diffusion or count of equivalent paths. Where two fragments meet, a constant is per site, and is to be multiplied by both coverages. The adsorbate's atoms vibrate harmonically on a rigid slab, with imaginary modes and those under 50 cm⁻¹ raised to that, which understates the entropy of what is loosely bound.", "°C": [200, 300, 400], "forward": {"rev-vdW-DF2_zero_point_change_to_the_top_eV": -0.04, "rev-vdW-DF2_prefactor_over_the_top_at_300_°C_per_s": "6.8e+12", "log10_rate_constant_per_s": {"rev-vdW-DF2": [5.1, 6.5, 7.5], "r²SCAN+rVV10": [4.7, 6.2, 7.2], "optB88-vdW": [4.9, 6.3, 7.3], "RPBE": [4.9, 6.4, 7.4], "range": [0.4, 0.3, 0.3], "range_without_RPBE": [0.4, 0.3, 0.3]}}, "backward": {"rev-vdW-DF2_zero_point_change_to_the_top_eV": -0.03, "rev-vdW-DF2_prefactor_over_the_top_at_300_°C_per_s": "1.1e+12", "log10_rate_constant_per_s": {"rev-vdW-DF2": [5.7, 6.9, 7.6], "r²SCAN+rVV10": [6.1, 7.1, 7.9], "optB88-vdW": [5.6, 6.7, 7.5], "RPBE": [4.1, 5.5, 6.5], "range": [2.0, 1.6, 1.4], "range_without_RPBE": [0.5, 0.4, 0.4]}}, "from_the_gas": {"about": "Of an ideal gas that is trapped at every collision, and then either leaves or takes this step, on 15 sites a nm².", "collisions_per_site_and_s_at_10_Pa": [7300.0, 6600.0, 6100.0], "log10_chance_per_collision": {"rev-vdW-DF2": [0.0, 0.0, -0.3], "r²SCAN+rVV10": [0.0, -0.1, -0.7], "optB88-vdW": [0.0, 0.0, -0.3], "RPBE": [-12.5, -11.4, -10.7], "range": [12.5, 11.4, 10.4], "range_without_RPBE": [0.0, 0.1, 0.4]}}}, "in_rev-vdW-DF2": {"apart": {"Al(CH3)2(Cp)*": "Al to 3 Al and 1 Ru; C to 1 Al (×4)", "Al(CH3)(Cp)*": "Al to 4 Al and 1 Ru; C to 1 Al (×4)", "CH3*": "C to 1 Al"}, "along_the_path": {"before": {"eV_against_the_top_on_the_structures_mesh": -0.66, "parting_Al1–C2_Å": 2.21, "bonded": "Al to 4 Al and 1 Ru; C to 1 Al (×4)"}, "top": {"eV_against_the_top_on_the_structures_mesh": 0.0, "parting_Al1–C2_Å": 3.65, "bonded": "Al to 4 Al and 1 Ru; C to 2 Al; C to 1 Al (×4)"}, "after": {"eV_against_the_top_on_the_structures_mesh": -0.63, "parting_Al1–C2_Å": 4.81, "bonded": "Al to 4 Al and 1 Ru; C to 1 Al (×5)"}}, "at_the_top": {"bonds_to_the_slab_Å": {"Al1–Ru(s)": [2.5], "Al1–Al(s)": [2.54, 2.57, 2.91, 2.97], "C2–Al(s)": [2.26, 2.33], "C10–Al(s)": [2.35], "C14–Al(s)": [2.19], "C16–Al(s)": [2.26], "C18–Al(s)": [2.25]}, "own_bonds_Å": {"Al1–C6": 1.98, "C10–C12": 1.39, "C12–C14": 1.43, "Al1–C16": 2.15, "C14–C16": 1.56, "Al1–C18": 2.16, "C10–C18": 1.53, "C16–C18": 1.61}, "bader_charge_e": -1.83, "bader_charges_e": {"Al1": 2.02, "C2": -0.78, "C6": -0.7, "C10": -0.33, "C12": -0.07, "C14": -0.44, "C16": -0.78, "C18": -0.77}, "work_function_eV": {"clean": 3.36, "with_it": 3.47}, "d_band_centre_of_the_bonded_atoms_when_clean_eV": -1.24, "largest_move_of_a_slab_atom_Å": 0.41, "wavenumbers_cm-1": "242i 57 94 114 118 136 166 170 179 221 237 254 273 291 320 346 350 507 533 578 611 616 628 660 705 738 744 811 880 914 937 967 1027 1036 1058 1143 1166 1180 1215 1236 1322 1366 1376 1395 1405 1433 2861 2889 2901 2910 2926 2981 2992 2995 3010 3053 3073", "structure_Å": "Al1 0.00 0.00 1.63; C2 3.24 1.63 2.00; H3 4.17 2.11 2.38; H4 3.35 0.61 2.41; H5 2.40 2.12 2.51; C6 0.82 -0.76 3.26; H7 0.16 -1.53 3.69; H8 0.97 0.01 4.03; H9 1.79 -1.23 3.07; C10 -2.10 2.90 2.27; H11 -1.80 3.90 2.61; C12 -3.38 2.39 2.45; H13 -4.25 3.02 2.66; C14 -3.47 0.99 2.16; H15 -4.24 0.41 2.68; C16 -2.02 0.44 2.23; H17 -1.92 -0.13 3.17; C18 -1.09 1.75 2.25; H19 -0.50 1.81 3.19; Ru(s) 0.28 -0.09 -0.85; Al(s) -0.27 2.12 0.19; Al(s) -2.02 -0.49 0.17; Al(s) 0.69 -2.33 0.02; Al(s) 2.52 0.46 0.12; Al(s) 3.91 2.67 0.10; Al(s) -2.66 3.55 0.08; Al(s) -4.26 1.11 0.12"}}, "notes": ["No barrier was sought between the gas and its adsorbed state."], "doubts": ["Some of these results are doubtful; see the notes after them."], "notes_on_the_results": {"doubts": ["Al(CH3)2(Cp)* has a ring that lies on the slab, and holds its Al by only one carbon, so it's well on the way to splitting."]}, "run_times": ["a search for a fragment's poses with the learned potential PET-MAD (103 atoms): 821 s on 16 vCPUs (AMD EPYC).", "a search for a step's saddles with the learned potential PET-MAD (103 atoms): 1,685 s on 16 vCPUs (AMD EPYC).", "rev-vdW-DF2 search for a saddle and its ends in our DFT code, with the learned potential PET-MAD choosing the steps (103 atoms): 738 s on 16 vCPUs (AMD EPYC).", "rev-vdW-DF2 relaxation of a slab in our DFT code (84 atoms): 28 s on 16 vCPUs (AMD EPYC).", "rev-vdW-DF2 single point on a slab in our DFT code, with a search for lower electronic states, 3 runs (84 to 103 atoms): 19 to 327 s each on 16 vCPUs (AMD EPYC).", "r²SCAN+rVV10 single point on a slab in our DFT code, with a search for lower electronic states, 2 runs (84 to 103 atoms): 89 to 135 s each on 16 vCPUs (AMD EPYC).", "optB88-vdW single point on a slab in our DFT code, with a search for lower electronic states, 2 runs (84 to 103 atoms): 42 to 67 s each on 16 vCPUs (AMD EPYC).", "RPBE single point on a slab in our DFT code, with a search for lower electronic states, 2 runs (84 to 103 atoms): 21 to 39 s each on 16 vCPUs (AMD EPYC).", "searches for saddles and their ends with a learned potential, and not DFT (103 atoms): 30 s on one shared H100.", "rev-vdW-DF2 force constants of an adsorbate by finite differences in our DFT code, 4 runs (103 atoms): 455 to 528 s each on 16 vCPUs (AMD EPYC)."]}